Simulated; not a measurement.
{"formula": "TiMn6Ge6", "space_group": "P6/mmm", "property": "plasma frequency and Fermi velocity", "method": {"name": "r²SCAN", "program": "The DFT code and BoltzTraP2 26.3.1", "known_error": "In our tests on 28 metals, its plasma frequencies missed the measured ones by 13% in the median and were mostly too high, most of all in the magnets Fe and FeSn, at 1.7 and 2.6 times the measured."}, "notes": ["BoltzTraP2 interpolated the bands from 259 irreducible k-points. The sums over the Fermi surface are at 300 K, without spin–orbit coupling. The plasma frequency is Drude's, unscreened. All electrons are taken to have one mean free path λ, which isn't calculated. Correlations that make electrons heavier are left out.", "These are the figures of the magnetic order that is given, and can change much with that order.", "The remaining notes are on the crystal's structure and ground state.", "r²SCAN can give a metal moments that are too large, or that the real one lacks, and can choose the wrong order."], "structure": {"cell": {"a": 5.073, "c": 8.111}, "sites": [["Ti", "1a", 0, 0, 0], ["Mn", "6i", 0.5, 0, 0.2497], ["Ge", "2c", "1/3", "2/3", 0], ["Ge", "2d", "1/3", "2/3", 0.5], ["Ge", "2e", 0, 0, 0.3291]], "relaxed_in": "r²SCAN", "starting_structure": "a calculated one, made by putting other elements into a structure from the Materials Project or the Crystallography Open Database and relaxing it with the learned potential PET-OMat"}, "values": {"plasma_frequency_eV": 2.97, "rms_fermi_velocity_1e5_m_per_s": 3.94, "resistivity_times_mean_free_path_1e-16_ohm_m2": 24.4, "lowest_plasma_frequency_eV": 2.46, "highest_plasma_frequency_eV": 3.79, "resistivity_times_mean_free_path_along_best_axis_1e-16_ohm_m2": 17.0, "resistivity_times_mean_free_path_along_worst_axis_1e-16_ohm_m2": 31.2, "spin_polarisation_of_current_percent": 39}, "ground_state": {"method": "r²SCAN", "program": "dft", "energy_above_hull_meV_per_atom": 31, "magnetic_order": "ferrimagnetic"}, "notes_on_the_results": {"notes": ["The plasma frequency is 2.46 eV in the ab plane and 3.79 along c, with a root mean square of 2.97.", "The resistivity times λ is 31.2 × 10⁻¹⁶ Ω m² in the ab plane and 17.0 along c, with a harmonic mean of 24.4.", "The mean plasma frequency is 2.48 eV for the majority spin and 1.64 eV for the minority spin, which add in squares. In these sums the two spins have 0.17 and 0.14 states per eV and atom, with root-mean-square velocities of 4.45 and 3.22 × 10⁵ m/s. With one relaxation time, the current's spin polarisation is 39%, in favour of the majority spin."]}, "run_times": {"this_property": ["r²SCAN single point with band energies, 5 runs (13 atoms, 600 k-points, spin-polarised): from 20 s (bands at 48 k-points) to 51 s (bands at 320 k-points) on 16 vCPUs (AMD EPYC), summing to 3.0 min.", "BoltzTraP2, band interpolation and Boltzmann transport, 3 runs (13 atoms, 12 bands): from 5 s (105 irreducible k-points) to 6 s (48 irreducible k-points) on 4 vCPUs (AMD EPYC), summing to 16 s.", "Together these used 49 vCPU-minutes."]}}